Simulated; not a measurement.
{"formula": "BaB2Se4", "space_group": "Cccm", "property": "point defect", "of": {"defect": "Ba vacancy"}, "method": {"name": "HSE06 supercell at one k-point, with the atoms held where r²SCAN+rVV10 left them after a search in PBEsol, and corrected for its size", "program": "VASP 6.6.1, with our DFT code for the band gap and the permittivities, and pydefect 0.10.1 for the correction", "known_error": "This sort of defect wasn't checked systematically, but donors' levels deeper than 0.1 eV were 0.3 eV from measured ones on average, and anion vacancies' 0.5 eV; it binds localised holes less deeply than our study in r²SCAN, by up to 2 eV in the widest gaps."}, "notes": ["Charges from +4 to −2 were calculated, in a supercell of 56 atoms whose images lie 11.1 Å apart. There, at one mean-value k-point, away from Γ, VASP relaxed 44 defect structures with PBEsol, and then, with r²SCAN+rVV10, the best at each charge that the defect held. A relaxation stops, often at its first step in the second functional, once it is predicted to gain under 4 meV more in the first or 8 meV in the second, and that gain is counted. One that runs out of steps may have up to 50 meV left. The size correction (after Kumagai and Oba) uses a static permittivity of 7.5 to 9.9 by axis.", "At a charge of 0 or above, the vacancy's holes can bond the anions around it in many ways. So further starting structures brought those anions together, or moved one towards the empty site. The most promising new structures, if any, were also relaxed in r²SCAN+rVV10, and count where it finds them clearly lower. A still lower one isn't ruled out.", "The remaining notes are on the crystal's structure and ground state.", "The crystal lies 16 meV per atom above another structure of this formula, one built by analogy with a form of BaB₂S₄, in space group Cc.", "The gap in r²SCAN+rVV10 is typically 20 to 30% too narrow, by our tests."], "caution": "Some of these results are doubtful; see the notes after them.", "structure": {"cell": {"a": 5.542, "b": 11.079, "c": 11.089}, "sites": [["Ba", "4a", 0, 0, 0.25], ["B", "8l", 0.0002, 0.2517, 0], ["Se", "8k", 0.25, 0.25, 0.1393], ["Se", "8l", 0.2495, 0.8894, 0]], "relaxed_in": "r²SCAN+rVV10", "starting_structure": "a calculated one, made by putting other elements into a structure from the Materials Project or the Crystallography Open Database and relaxing it with the learned potential PET-OMat"}, "values": {"host_band_gap_eV": 2.54, "stable_charges": [0, -2], "transition_levels": [{"charges": "0/-2", "above_valence_band_eV": 0.75, "below_conduction_band_eV": 1.79}]}, "ground_state": {"method": "r²SCAN+rVV10", "program": "our DFT code", "energy_above_hull_meV_per_atom": 16, "magnetic_order": "none"}, "notes_on_the_results": {"notes": ["VASP then ran HSE06 on four of the defect's structures and on the perfect cell, with the atoms held. Those are the states that were stable in r²SCAN or might become so, and the hybrid hasn't tested any other charge. The valence-band top is the perfect cell's highest level, moved by r²SCAN's step from its k-point to the true top, and the gap of 2.5 eV is HSE06's by our DFT code.", "As the Fermi level rises through the gap, the defect's charge goes from 0 to −2. (0/−2) lies 0.75 eV above the valence-band top and 1.79 eV below the conduction-band bottom. It takes more than one electron at once (negative U), and there the charge −1 lies 0.16 eV higher. No positive state was found to be stable in the gap.", "Counting from the valence-band top, the study from r²SCAN+rVV10's energies, in the same gap, has (0/−1) unsettled at 0.58 eV; (−1/−2) at 0.86 eV. That study's energy at a charge of −1 isn't plain r²SCAN's, whose self-interaction tends to spread a carrier. The trapped hole's energy is taken from its orbital, as calculated in the same structure without that carrier.", "At a charge of −2, its 8 nearest Se (at first 3.33 Å away) move about 0.05 Å inwards, and its 4 nearest B (at first 3.93 Å away) move about 0.05 Å inwards. At a charge of 0, its 8 nearest Se (at first 3.33 Å away) move by up to 0.3 Å inwards, and its 4 nearest B (at first 3.93 Å away) move about 0.1 Å inwards, and two Se have formed a bond of 2.40 Å.", "With self-interaction taken out, the study in r²SCAN traps a hole 0.86 eV from the valence-band top, at a charge of −1. Methods can differ by half an eV or more on such a carrier, even on one structure.", "HSE06 often makes so wide a gap too narrow, by a few tenths of an eV or, in the widest, by over 2 eV, so levels may lie further from one edge or both than is given, and one just inside the true gap may be missed."]}, "run_times": {"this_property": ["Our DFT code, r²SCAN single point, 2 runs (14 atoms): 9 s (24 k-points) and 20 s (144 k-points) on 4 vCPUs (AMD EPYC).", "Our DFT code, r²SCAN single point with band energies (14 atoms, 24 k-points, bands at 56 k-points): 12 s on 16 vCPUs (AMD EPYC).", "Our DFT code, r²SCAN single point with band energies, 2 runs (14 atoms): 12 s (81 k-points, bands at 4 k-points) and 13 s (24 k-points, bands at 8 k-points) on 4 vCPUs.", "Our DFT code, HSE06 single point with band energies (14 atoms, 24 k-points, bands at 1 k-point): 96 s on 16 vCPUs (Intel Xeon).", "Our DFT code, r²SCAN DFPT Γ-point phonons, permittivity and Born charges with their ground state (14 atoms, 48 k-points, further k-points of its own for the field's response): 2.6 min on 16 vCPUs (Intel Xeon).", "pydefect, finite-size charge corrections, 53 runs: 1 to 3 s each on 4 vCPUs (AMD EPYC), summing to 1.8 min.", "Its runs, timed or not, include those on the perfect crystal, and the semilocal search for the defect's structures."]}}